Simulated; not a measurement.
{"material": "amorphous Si₅₂B₂₈Ge₁₂Sr₈ oxide", "nominal_atomic_percent": {"B": 10.07, "Ge": 4.32, "O": 64.03, "Si": 18.71, "Sr": 2.88}, "how_its_cells_were_made": "The learned potential PET-MAD-S 1.6 cooled 6 melts of about 100 atoms (starting temperature 4000 to 4500 K) at 110 to 120 K/ps, with its pressure corrected to DFT's, to 45% of their starting temperature, and then to 300 K in a few ps. VASP, in r²SCAN+rVV10 without spin, then relaxed each glass's atoms and volume at 0 K. Springs kept the hot anions from pairing. So fast a quench leaves more disorder than a real glass has, and the composition may really crystallise or unmix.", "cell": "Number 4 of 6. One cell's values scatter about the glass's.", "atoms_in_the_cell": {"B": 10, "Ge": 4, "O": 64, "Si": 19, "Sr": 3}, "structure": {"method": "A learned potential's quench, last relaxed in r²SCAN+rVV10 by our DFT code.", "cubic_cell_side_angstrom": 11.36, "positions_angstrom": {"B": [[5.13, 0.57, 2.02], [1.92, 10.33, 0.61], [4.12, 1.83, 0.25], [10.06, 6.27, 0.7], [3.38, 3.07, 4.78], [11.27, 9.08, 9.0], [6.3, 10.4, 10.79], [7.13, 6.78, 8.8], [8.09, 2.47, 6.69], [11.06, 10.21, 11.32]], "Ge": [[2.41, 9.59, 5.79], [4.97, 7.84, 10.46], [0.45, 6.44, 9.91], [9.1, 7.66, 4.56]], "O": [[0.43, 8.69, 3.16], [1.69, 6.94, 11.04], [7.81, 3.21, 7.78], [9.92, 1.08, 9.96], [7.49, 10.74, 11.25], [7.33, 7.88, 7.97], [11.15, 7.68, 8.92], [7.57, 0.19, 4.28], [6.42, 0.99, 2.21], [2.78, 8.1, 6.62], [7.48, 10.08, 6.68], [5.81, 11.13, 9.62], [2.01, 10.31, 1.95], [10.58, 1.32, 3.03], [3.03, 3.39, 3.51], [5.98, 2.51, 4.15], [10.48, 5.77, 10.87], [2.57, 7.68, 2.06], [9.09, 5.65, 1.43], [10.5, 9.78, 7.89], [5.32, 8.63, 6.41], [3.66, 2.87, 0.99], [9.68, 10.69, 5.54], [1.31, 9.54, 8.9], [10.03, 2.51, 0.84], [10.44, 9.98, 1.2], [4.23, 6.78, 0.25], [0.86, 10.98, 11.31], [7.51, 7.85, 5.24], [2.74, 9.56, 11.22], [1.15, 2.85, 1.75], [10.25, 8.12, 5.78], [0.77, 10.06, 5.88], [4.74, 6.1, 7.11], [7.83, 4.16, 3.15], [6.3, 4.87, 5.22], [0.08, 3.14, 10.0], [8.24, 1.1, 6.83], [10.58, 9.61, 10.22], [4.23, 1.92, 10.25], [5.55, 0.47, 5.55], [8.19, 3.01, 5.44], [6.23, 6.84, 9.81], [7.91, 5.68, 8.66], [5.63, 9.26, 11.22], [10.64, 7.42, 1.18], [4.47, 0.63, 0.82], [3.23, 10.89, 6.54], [8.79, 3.54, 10.14], [4.64, 0.19, 3.24], [3.19, 11.12, 9.26], [0.95, 2.8, 7.58], [9.42, 6.05, 4.09], [10.15, 4.4, 8.06], [9.19, 8.69, 3.12], [2.53, 5.13, 1.51], [3.83, 4.04, 5.64], [10.52, 4.02, 2.93], [3.29, 1.81, 5.31], [4.59, 1.34, 7.75], [1.14, 5.24, 8.87], [4.28, 6.63, 4.86], [3.85, 8.43, 9.21], [2.86, 9.25, 4.16]], "Si": [[2.57, 3.56, 1.97], [2.01, 8.95, 2.84], [4.22, 7.45, 6.3], [2.74, 6.59, 0.87], [8.18, 11.24, 5.74], [6.02, 0.86, 3.98], [6.92, 8.56, 6.57], [4.53, 0.69, 9.23], [2.76, 9.58, 9.59], [8.67, 4.26, 8.69], [10.65, 9.61, 6.28], [4.16, 0.83, 6.25], [10.96, 2.6, 2.23], [0.3, 3.88, 8.51], [4.81, 5.29, 5.65], [9.22, 4.96, 2.89], [7.07, 3.65, 4.47], [10.51, 8.67, 2.18], [10.03, 2.56, 10.58]], "Sr": [[8.72, 0.38, 1.87], [8.46, 10.88, 9.06], [0.8, 0.8, 8.75]]}}, "density": {"method": "The volume that VASP's r²SCAN+rVV10 gave after the learned potential's quench.", "known_error": "It was 4% from the measured density (root mean square) in 45 oxide glasses and dense films.", "g_per_cm3": 2.51}, "thermal_conductivity": {"method": "Calculated by the harmonic theory of Allen and Feldman, in r²SCAN+rVV10 without spin, by our plane-wave PAW DFT code. That relaxed the cell's atoms again at its volume, to 0.003 eV/Å, and found its force constants by perturbation theory, at 500 eV and Γ. They were interpolated to 4×4×4 wavevectors, with the long-ranged forces of the Born charges. A mode's diffusivity sums its couplings to the others by the heat flux, and we gave that sum's delta function a Gaussian's standard deviation of 1.5 meV, which is four spacings of the lower half of the modes. The modes have Bose–Einstein statistics, and the structure is frozen at every temperature. Anharmonicity, the long free paths of sound waves, any electrons' heat and a film's interfaces are left out.", "known_error": "It usually reads low, and it failed its check on films. For about 55 bulk oxide glasses at room temperature, it gave a median 0.8 of the measured value, and 0.65 to 1.1 for eight in ten. About a quarter of those were measured as diffusivities, which we multiplied by our own heat capacities. For 19 oxide and nitride films the median was 0.8 too, but that range was 0.5 to 1.6, and it predicted the changes between one laboratory's films no better than assuming none. In–Zn and In–Ga–Zn oxides read 0.45 to 0.75, and no oxide of Hf or Zr could be checked. Other temperatures are nearly unchecked, and the cold values can be much lower still, as Si₃N₄'s was at 100 K.", "at_300_k_w_per_m_k": 0.614, "along_x_y_and_z_at_300_k_w_per_m_k": [0.544, 0.679, 0.619], "by_temperature_w_per_m_k": {"100 K": 0.349, "150 K": 0.453, "200 K": 0.523, "250 K": 0.574, "300 K": 0.614, "400 K": 0.671, "500 K": 0.709, "600 K": 0.735}}, "dielectric_response": {"method": "Perturbation theory in r²SCAN+rVV10 by our DFT code, on a shifted 2×2×2 mesh, with the ions' part from the harmonic modes at Γ. One soft mode can dominate that part in a cell.", "known_error": "These weren't themselves checked against measurements. In 356 oxide cells both constants were a median 2% above those of a method in VASP, whose static constant erred by about 25% against measured oxides. That one was 1.6 to 1.8 times too high for five of nine films with much La or Zr, and only 0.4 to 0.6 of the four highest measured constants, those of Nb₂O₅, SrTa₂O₆, LaLuO₃ and a bismuth borate.", "electronic_dielectric_constant": 2.25, "static_dielectric_constant": 4.59, "mean_born_charges_e": {"B": 2.23, "Ge": 3.25, "O": -1.61, "Si": 3.19, "Sr": 2.38}}, "run_times": ["r²SCAN+rVV10 relaxation, perturbation theory with a field and Allen–Feldman sums in our DFT code (100 atoms): 468 s on 16 vCPUs (AMD EPYC)."]}